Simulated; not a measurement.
{"formula": "Sr2BiGeS5", "space_group": "Cmc2_1", "property": "surface energy and work function", "of": {"face": "(0 1 0)", "termination": "S, with S at 0.57 Å beneath it as cut"}, "method": {"name": "r²SCAN+rVV10 on a slab", "program": "dft", "known_error": "In our r²SCAN tests, work functions were 0.2 eV too low on average and up to 0.7 (37 faces of 16 crystals), and five elements' mean surface energies within 21% of measurement; compounds' are untested."}, "notes": ["The surface stress is rough: in our test on one face of a metal, it went from 0.8 to 1.9 N/m with the mesh and the thickness.", "The cut isn't flat, but goes round some atoms.", "The cut breaks 15.7 Sr–S (3.06 to 3.35 Å) bonds per nm², for the two new faces together.", "The slab is bare and stoichiometric. A learned potential (PET-OMat) chose its cut and starting positions, from which r²SCAN+rVV10 relaxed it. A reconstruction may have been missed, and no other thickness was tried.", "The values leave out spin–orbit coupling."], "caution": "Some of these results are doubtful; see the notes after them.", "values": {"surface_energy_J_per_m2": 0.62, "work_function_eV": 4.35, "tensile_surface_stress_averaged_over_directions_N_per_m": -0.3, "outer_atoms_move_out_from_slab_middle_A": {"S": -0.13}}, "structure": {"cell": {"a": 4.246, "b": 17.356, "c": 12.026}, "sites": [["Sr", "4a", 0, 0.1122, 0], ["Sr", "4a", 0, 0.1239, 0.3543], ["Bi", "4a", 0, 0.2048, 0.6512], ["Ge", "4a", 0, 0.453, 0.2536], ["S", "4a", 0, 0.0264, 0.6794], ["S", "4a", 0, 0.2884, 0.0002], ["S", "4a", 0, 0.3249, 0.3156], ["S", "4a", 0, 0.3527, 0.6762], ["S", "4a", 0, 0.4934, 0.924]], "relaxed_in": "r²SCAN+rVV10", "starting_structure": "a calculated one from the Alexandria database", "slab": {"atoms": 36, "thickness_A": 17.4, "surface_cell": {"a": 4.25, "b": 12.03, "gamma": 90.0}}}, "ground_state": {"method": "r²SCAN+rVV10", "program": "dft", "energy_above_hull_meV_per_atom": 36, "magnetic_order": "none"}, "notes_on_the_results": {"notes": ["The final run, on a finer mesh than the relaxation's, leaves forces of up to 0.10 eV/Å, so the moves are rough.", "Another cut of this face gives 0.65 J/m².", "The remaining notes are on the crystal's structure and ground state.", "Spin–orbit coupling takes the ground state's density of states at the Fermi level from 0.04 to 0.12 per eV per atom."]}, "run_times": {"this_property": ["The learned potential PET-OMat, first guess at the structure, which DFT may not use (18 atoms): 17 s on 4 vCPUs (AMD EPYC).", "The learned potential PET-OMat, screening and relaxations of candidate slabs, 3 runs (at most 112 atoms): from 89 s (1 face) to 6.3 min (14 faces) on 16 vCPUs (AMD EPYC), summing to 9.3 min.", "r²SCAN+rVV10 relaxation in a fixed cell, 5 runs (cell with vacuum): from 34 s (36 atoms, 27 k-points, 5 steps) to 2.7 min (72 atoms, 12 k-points, 8 steps) on 16 vCPUs (AMD EPYC), summing to 8.0 min.", "r²SCAN+rVV10 single point, 8 runs: from 37 s (18 atoms, 520 k-points) to 3.0 min (72 atoms, 24 k-points, cell with vacuum) on 16 vCPUs, summing to 13 min.", "r²SCAN+rVV10 single point with band energies (72 atoms, 24 k-points, bands at 14 k-points, cell with vacuum): 4.4 min on 16 vCPUs (AMD EPYC).", "Together these used 9.2 vCPU-hours.", "These runs were for 5 cuts of its faces together."]}}